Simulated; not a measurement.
{"formula": "YMn6Co6", "space_group": "Immm", "property": "plasma frequency and Fermi velocity", "method": {"name": "r²SCAN", "program": "The DFT code and BoltzTraP2 26.3.1", "known_error": "In our tests on 28 metals, its plasma frequencies missed the measured ones by 13% in the median and were mostly too high, most of all in the magnets Fe and FeSn, at 1.7 and 2.6 times the measured."}, "notes": ["BoltzTraP2 interpolated the bands from 1408 irreducible k-points. The sums over the Fermi surface are at 300 K, without spin–orbit coupling. The plasma frequency is Drude's, unscreened. All electrons are taken to have one mean free path λ, which isn't calculated. Correlations that make electrons heavier are left out.", "These are the figures of the magnetic order that is given, and can change much with that order.", "The remaining notes are on the crystal's structure and ground state.", "r²SCAN puts the magnetic metals Cr, Fe and Co too low in energy beside many of their compounds, so one that has been made can seem unstable, most of all where that element is among its competing phases.", "r²SCAN can give a metal moments that are too large, or that the real one lacks, and can choose the wrong order.", "r²SCAN's large moments on Mn made several metals' volumes over 5% too large in our tests."], "values": {"plasma_frequency_eV": 3.23, "rms_fermi_velocity_1e5_m_per_s": 2.83, "resistivity_times_mean_free_path_1e-16_ohm_m2": 15.6, "lowest_plasma_frequency_eV": 2.81, "highest_plasma_frequency_eV": 3.69, "resistivity_times_mean_free_path_along_best_axis_1e-16_ohm_m2": 12.1, "resistivity_times_mean_free_path_along_worst_axis_1e-16_ohm_m2": 20.9, "spin_polarisation_of_current_percent": 52}, "structure": {"cell": {"a": 4.753, "b": 8.742, "c": 8.446}, "sites": [["Y", "2a", 0, 0, 0], ["Mn", "4g", 0, 0.3483, 0], ["Mn", "4i", 0, 0, 0.3493], ["Mn", "4j", 0.5, 0, 0.222], ["Co", "4h", 0, 0.2764, 0.5], ["Co", "8k", 0.25, 0.25, 0.25]], "relaxed_in": "r²SCAN", "starting_structure": "a calculated one from the Materials Project"}, "ground_state": {"method": "r²SCAN", "program": "dft", "energy_above_hull_meV_per_atom": 119, "magnetic_order": "ferrimagnetic"}, "notes_on_the_results": {"notes": ["The plasma frequency is 3.69 eV along c, 3.12 along a and 2.81 along b, with a root mean square of 3.23.", "The resistivity times λ is 12.1 × 10⁻¹⁶ Ω m² along c, 16.2 along a and 20.9 along b, with a harmonic mean of 15.6.", "The mean plasma frequency is 2.81 eV for the majority spin and 1.58 eV for the minority spin, which add in squares. In these sums the two spins have 0.24 and 0.43 states per eV and atom, with root-mean-square velocities of 4.12 and 1.73 × 10⁵ m/s. With one relaxation time, the current's spin polarisation is 52%, in favour of the majority spin."]}, "run_times": {"this_property": ["r²SCAN single point with band energies, 11 runs (13 atoms, 540 k-points, spin-polarised): from 25 s (bands at 89 k-points) to 61 s (bands at 306 k-points) on 16 vCPUs (AMD EPYC), summing to 8.5 min.", "BoltzTraP2, band interpolation and Boltzmann transport, 4 runs (13 atoms, 15 bands): from 5 s (89 irreducible k-points) to 15 s (1,408 irreducible k-points) on 4 vCPUs (Intel Xeon), summing to 31 s.", "Together these used 2.3 vCPU-hours."]}}